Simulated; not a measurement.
{"material": "amorphous Hf₄₄Sc₄₄Y₁₂ oxide", "nominal_atomic_percent": {"Hf": 16.18, "O": 63.24, "Sc": 16.18, "Y": 4.41}, "how_its_cells_were_made": "The learned potential PET-MAD-S 1.6 cooled 6 melts of about 99 atoms (starting temperature 3800 to 4500 K) at 96 to 280 K/ps, with its pressure corrected to DFT's, to 45% of their starting temperature, and then to 300 K in a few ps. VASP, in r²SCAN+rVV10 without spin, then relaxed each glass's atoms and volume at 0 K. Springs kept the hot anions from pairing. So fast a quench leaves more disorder than a real glass has, and the composition may really crystallise or unmix.", "cells": 6, "density": {"method": "The volume that VASP's r²SCAN+rVV10 gave after the learned potential's quench.", "known_error": "It was 4% from the measured density (root mean square) in 45 oxide glasses and dense films.", "g_per_cm3": 6.69}, "thermal_conductivity": {"method": "Calculated by the harmonic theory of Allen and Feldman, in r²SCAN+rVV10 without spin, by our plane-wave PAW DFT code. That relaxed each cell's atoms again at its volume, to 0.003 eV/Å, and found its force constants by perturbation theory, at 500 eV and Γ. They were interpolated to 4×4×4 wavevectors, with the long-ranged forces of the Born charges. A mode's diffusivity sums its couplings to the others by the heat flux, and we gave that sum's delta function a Gaussian's standard deviation of 1.1 to 1.2 meV, which is four spacings of the lower half of the modes. The modes have Bose–Einstein statistics, and the structure is frozen at every temperature. Anharmonicity, the long free paths of sound waves, any electrons' heat and a film's interfaces are left out.", "known_error": "It usually reads low, and it failed its check on films. For about 55 bulk oxide glasses at room temperature, it gave a median 0.8 of the measured value, and 0.65 to 1.1 for eight in ten. About a quarter of those were measured as diffusivities, which we multiplied by our own heat capacities. For 19 oxide and nitride films the median was 0.8 too, but that range was 0.5 to 1.6, and it predicted the changes between one laboratory's films no better than assuming none. In–Zn and In–Ga–Zn oxides read 0.45 to 0.75, and no oxide of Hf or Zr could be checked. Other temperatures are nearly unchecked, and the cold values can be much lower still, as Si₃N₄'s was at 100 K.", "numerical_tests": "In tests on three to fourteen oxide cells each, other k-points, a higher cutoff or HSE06 moved the value at 300 K by under 2%. Twice the atoms moved Al₂O₃'s by 2%, and SiO₂'s by −1 ± 8%. VASP's force constants, with our own sum, agreed within 3% in two cells.", "cautions": ["Some of these results are doubtful; see the notes after them."], "at_300_k_w_per_m_k": 0.888, "its_standard_error_over_the_cells": 0.02, "by_cell_at_300_k_w_per_m_k": {"1": 0.867, "2": 0.886, "3": 0.974, "4": 0.869, "5": 0.861, "6": 0.87}, "thermal_diffusivity_at_300_k_mm2_per_s": 0.35, "by_temperature_w_per_m_k": {"100 K": 0.414, "150 K": 0.596, "200 K": 0.729, "250 K": 0.823, "300 K": 0.888, "400 K": 0.967, "500 K": 1.01, "600 K": 1.04}, "notes_on_the_results": {"cautions": ["In cell 5, some interpolated modes away from Γ are imaginary, and are left out."]}}, "minimum_thermal_conductivity": {"method": "Cahill and Pohl's formula, for comparison, with the speeds of sound from Voigt's averages of VASP's r²SCAN+rVV10 elastic constants. For those a learned potential proposed how the ions follow a strain.", "known_error": "For about 75 oxides and nitrides, the value at 300 K was a median 1.0 times the measured one, and 0.7 to 1.6 for eight in ten. Such cells' Young's moduli average about a fifth under the measured ones, so the speeds are probably a tenth low.", "longitudinal_and_transverse_speeds_km_per_s": [5.27, 2.78], "at_300_k_w_per_m_k": 0.99, "at_high_temperature_w_per_m_k": 1.1}, "thermodynamics": {"method": "Our harmonic sums over the same r²SCAN+rVV10 modes of our DFT code, at constant volume.", "known_error": "They weren't checked against measurements. They leave out anharmonicity, expansion, the glass transition and the configurational entropy.", "heat_capacity_j_per_g_k": {"100 K": 0.149, "150 K": 0.232, "200 K": 0.298, "250 K": 0.345, "300 K": 0.38, "400 K": 0.422, "500 K": 0.446, "600 K": 0.46}, "vibrational_entropy_at_300_k_j_per_k_and_mole_of_atoms": 19.5, "zero_point_energy_mev_per_atom": 66.9}, "vibrations": {"method": "Our sums over the same harmonic r²SCAN+rVV10 modes and Allen–Feldman diffusivities of our DFT code, with the cells pooled. A participation ratio is 1 where all atoms share a mode's energy equally.", "known_error": "They weren't checked against measurements. In four cells of various glasses, VASP's wavenumbers agreed within about 5 cm⁻¹ (root mean square). So small a cell describes the lowest band poorly, and overstates a localised mode's participation ratio.", "columns": ["per cent of the modes", "their mean diffusivity in mm²/s", "per cent of the conductivity at 300 K", "their mean participation ratio at Γ", "per cent of the infrared intensity at Γ, by the Born charges of every cell"], "by_wavenumber_per_cm": {"0 to 50": [1.5, 0.949, 5.3, 0.19, 0.1], "50 to 100": [6.5, 0.524, 12.6, 0.21, 0.8], "100 to 150": [9.1, 0.39, 12.9, 0.25, 1.3], "150 to 200": [8.3, 0.355, 10.4, 0.34, 3.2], "200 to 250": [8.1, 0.34, 9.4, 0.38, 5.7], "250 to 300": [8.5, 0.331, 9.1, 0.39, 12.3], "300 to 350": [8.6, 0.327, 8.7, 0.41, 15.6], "350 to 400": [8.4, 0.323, 7.8, 0.4, 16.6], "400 to 450": [8.2, 0.314, 6.9, 0.39, 14.2], "450 to 500": [7.6, 0.289, 5.4, 0.36, 10.8], "500 to 550": [6.9, 0.268, 4.2, 0.33, 7.7], "550 to 600": [5.3, 0.246, 2.7, 0.29, 4.8], "600 to 650": [4.1, 0.248, 1.9, 0.29, 2.5], "650 to 700": [3.7, 0.249, 1.5, 0.27, 2.0], "700 to 750": [2.9, 0.22, 1.0, 0.21, 1.1], "750 to 800": [1.8, 0.089, 0.2, 0.09, 0.8], "800 to 850": [0.4, 0.068, 0.0, 0.03, 0.4], "850 to 900": [0.1, 0.017, 0.0, 0.02, 0.1]}}, "dielectric_response": {"method": "Perturbation theory in r²SCAN+rVV10 by our DFT code, on a shifted 2×2×2 mesh, with the ions' part from the harmonic modes at Γ. One soft mode can dominate that part in a cell, so these are medians over every cell.", "known_error": "These weren't themselves checked against measurements. In 356 oxide cells both constants were a median 2% above those of a method in VASP, whose static constant erred by about 25% against measured oxides. That one was 1.6 to 1.8 times too high for five of nine films with much La or Zr, and only 0.4 to 0.6 of the four highest measured constants, those of Nb₂O₅, SrTa₂O₆, LaLuO₃ and a bismuth borate.", "electronic_dielectric_constant": 4.24, "static_dielectric_constant": 19.4, "mean_born_charges_e": {"Hf": 4.92, "O": -2.47, "Sc": 3.75, "Y": 3.88}}, "notes_on_the_results": {"remarks": ["2 of the 6 melts showed Bragg peaks at first, and ended amorphous only when cooled again, faster."]}, "run_times": ["r²SCAN+rVV10 relaxation, perturbation theory with a field and Allen–Feldman sums in our DFT code, 6 runs (98 to 103 atoms): 666 to 691 s each on 16 vCPUs (AMD EPYC)."]}